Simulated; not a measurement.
{"formula": "Gd3Ru4Si12", "space_group": "Cmce", "property": "magnetic ground state among collinear orders", "method": {"name": "r²SCAN", "program": "dft", "known_error": "On compounds whose moments are Gd's in our tests, it told rightly whether a magnet has a net moment or is an antiferromagnet in 74 of 88, and gave a net moment to 14 of the 68 antiferromagnets. Its competing phases and elements may have used any of our builds. Put on one zero, their energies agreed within 0.13 meV per atom in nine of ten, but about one magnetic run in fifty ended in another state."}, "notes": ["The moments are spins alone, and a site's is that within a sphere whose radius is about 0.4 of its atom's shortest bond.", "A label such as Gd1 counts that element's sites, in the structure's order.", "r²SCAN can choose the wrong magnetic order in a metal."], "caution": "Some of these results are doubtful; see the notes after them.", "structure": {"cell": {"a": 18.483, "b": 8.14, "c": 8.142}, "sites": [["Gd", "4a", 0, 0, 0], ["Gd", "8e", 0.25, 0.2467, 0.25], ["Ru", "8d", 0.1685, 0, 0], ["Ru", "8f", 0, 0.1266, 0.6267], ["Si", "8d", 0.2944, 0, 0], ["Si", "8f", 0, 0.1658, 0.3343], ["Si", "16g", 0.1171, 0.0044, 0.7268], ["Si", "16g", 0.1171, 0.2269, 0.5052]], "relaxed_in": "r²SCAN", "starting_structure": "a calculated one from the Open Quantum Materials Database"}, "values": {"magnetic_order": "antiferromagnetic", "kind_of_order_is_decided_in_this_method": false, "net_moment_μB_per_formula_unit": 0.0, "site_moments_μB": {"Gd1": [7.02, -7.02], "Gd2": [7.05, -7.05]}, "list_of_orders": [{"order": "the ground state's order (spins opposed in none of the Gd2–Gd2 pairs at 4.07 Å, half of the Gd1–Gd2 pairs at 5.43 Å and none of the Gd1–Gd1 pairs at 5.76 Å)", "energy_meV_per_magnetic_atom": -3.0}, {"order": "spins opposed in none of the Gd2–Gd2 pairs at 4.07 Å, all of the Gd1–Gd2 pairs at 5.43 Å and none of the Gd1–Gd1 pairs at 5.76 Å", "energy_meV_per_magnetic_atom": -1.6}, {"order": "spins opposed in half of the Gd2–Gd2 pairs at 4.07 Å, half of the Gd1–Gd2 pairs at 5.43 Å and all of the Gd1–Gd1 pairs at 5.76 Å", "energy_meV_per_magnetic_atom": -1.4}, {"order": "parallel spins", "energy_meV_per_magnetic_atom": 0}, {"order": "spins opposed in all of the Gd2–Gd2 pairs at 4.07 Å, all of the Gd1–Gd2 pairs at 5.43 Å and all of the Gd1–Gd1 pairs at 5.76 Å", "energy_meV_per_magnetic_atom": 1.1}]}, "ground_state": {"method": "r²SCAN", "program": "dft", "energy_above_hull_meV_per_atom": 10}, "notes_on_the_results": {"notes": ["By their coarse meshes of k-points, the list's energies can be several meV off.", "The magnetic order is undecided, since the lowest states are too close to rank with confidence. One of them has a net moment of 7.1 μB per formula unit, and the values are for another. Spins are parallel out to 4.07 Å, and opposed in half of the Gd1–Gd2 pairs at 5.43 Å and in half at 5.45 Å. The spins form (100) layers 4.6 Å apart, two up and two down.", "This is the lowest state found from 15 collinear starts. The list's distances and energies, per Gd, are from rougher runs with fewer k-points, on the structure relaxed from parallel spins. With the full k-points, and relaxed only where that promised a gain, this state lies 3.2 meV per Gd below parallel spins. Relaxing this order promised next to no gain, so its structure is the one to which the parallel start relaxed. The list leaves out further states, from −1.3 up."]}}